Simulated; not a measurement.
{"formula": "LiSbF4", "space_group": "P2_13", "property": "spin–orbit splittings at the band edges", "method": {"name": "r²SCAN with spin–orbit coupling", "program": "dft", "known_error": "In our tests on 11 semiconductors with no atom heavier than tellurium, r²SCAN's split-off energies were typically 5% under the measured ones (in Carrier and Wei, arXiv:cond-mat/0403409), while its gaps are usually too narrow, and its spin splittings have had only one test against measurement (Sakano et al., arXiv:1205.3005)."}, "notes": ["The bands, and so the gap, were made self-consistent with spin–orbit coupling, with no atom moved.", "Coordinates of k are in the reciprocal axes of the conventional cell.", "The remaining notes are on the crystal's structure and ground state.", "The gap of a halide in r²SCAN is typically 25 to 35% too narrow, by our tests."], "caution": "The crystal's structure or ground state is in some doubt; see the notes after the results.", "structure": {"cell": {"a": 6.845}, "sites": [["Li", "4a", 0.0837, 0.0837, 0.0837], ["Sb", "4a", 0.3999, 0.3999, 0.3999], ["F", "4a", 0.928, 0.928, 0.928], ["F", "12b", 0.039, 0.6252, 0.1806]], "relaxed_in": "r²SCAN", "starting_structure": "a calculated one from the Materials Project"}, "values": {"r²SCAN_gap_without_the_coupling_eV": 5.8, "r²SCAN_gap_with_the_coupling_eV": 5.71, "valence_top_at": "near k = (0.33, 0, 0)", "conduction_bottom_at": "near k = (0.5, 0.5, 0.08)", "valence_spin_splitting_meV": 18, "conduction_spin_splitting_meV": 23}, "ground_state": {"method": "r²SCAN", "program": "dft", "energy_above_hull_meV_per_atom": 0, "magnetic_order": "none"}, "notes_on_the_results": {"notes": ["Without the coupling, neither edge is a threefold level that lies clear of the other bands, so no split-off energy is given.", "Spins at the valence edge: the band's two branches lie 18 meV apart. The edge lies 0.153 Å⁻¹ from X, where time reversal makes them meet, and 16 meV higher than the band there. The mean of the two branches is higher at the edge too, and without the coupling the edge already lies 0.13 Å⁻¹ from X. So it has been moved by something besides the splitting, and no linear coefficient describes it. Close to X the band's branches part by 2αk, with α of 0.19 eV Å along [1 0 0] and next to nothing across it, which doesn't count as the edge's.", "Spins at the conduction edge: the next level's spin isn't opposed to the edge's. The edge and the nearest level with an opposed spin lie 23 meV apart. The edge lies 0.076 Å⁻¹ from M, where time reversal makes them meet, and 6.9 meV lower than the band there. At M the level is fourfold, or nearly, so no one linear coefficient describes it.", "The remaining notes are on the crystal's structure and ground state.", "Learned potentials relaxed some other structures of this formula and put them higher, and DFT didn't calculate them, so one may still be lower."]}, "run_times": {"this_property": ["r²SCAN+SOC single point with band energies (24 atoms, 32 k-points, with a search for the band edges over many further k-points): 50 s on 16 vCPUs (AMD EPYC)."]}}